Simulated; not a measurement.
{"material": "amorphous HfO₂", "defect": "Mn in place of Hf", "method": "These results are calculated by density functional theory, in the hybrid HSE06 unless a key names another functional. The film is modelled by 6 periodic cells, with no surface, which were chosen from 12 for a low energy and a wide gap. First the learned potential PET-MAD-S 1.6 quenched them from the melt at about 70 K/ps, with springs to keep hot anions from pairing. r²SCAN then aged each by keeping whichever of over 100 local disturbances lowered it, and r²SCAN+rVV10 relaxed it to zero stress. Plain r²SCAN then relaxed its atoms once more. Each site is a random Hf atom of a cell. The film only relaxes about the defect, and isn't melted or annealed with it, so an impurity that was there during growth may be bonded otherwise. Our plane-wave PAW DFT code relaxed each charge at fixed volume and spin, first in r²SCAN (500 eV) from distorted starts and from the neighbouring charges' structures, and then in HSE06 (450 eV) from the best of those, at Γ. Spin–orbit coupling and zero-point motion are left out. Charged cells have Kumagai and Oba's correction, and vertical levels that of Gake et al., both in our own code, with the film's dielectric constants from perturbation theory in r²SCAN, at Γ in one to three of its cells.", "known_error": "In our tests, mostly on vacancies, H and main-group guests in oxides and nitrides, a site's thermodynamic level in HSE06 moved by 0.05 eV in VASP at the same structures (root mean square), by 0.2 in a cell four times as large, and by 0.2 with 60% more starts, which moved a mean of six sites by 0.1. Most hardly moved, and a few by 1 eV or more. Those starts moved HSE06's vertical levels by 0.4 eV, and formation energies in both HSE06 and r²SCAN by 0.2, apart from two sites in Si₃N₄. Where we compared them, HSE06's gaps of such cells lay from about 1.5 eV under measured ones (SiO₂ and AlN) to about 1 over (Nb₂O₅), so whether a level near an edge is in a real film's gap isn't settled.", "check_against_measurements": "In HSE06, eleven vertical levels in amorphous oxides were 0.9 eV from measured absorption, photoemission and detrapping energies (root mean square), which misses our bar of 0.6, though an absorption also has the attraction that these leave out. The error in a change was 1.2 eV, against 2.1 for predicting none. HSE06's thermodynamic levels in two silicate glasses failed against redox potentials in melts: under 80% of pairs were in order, and changes were worse than predicting none. A melt compensates each charge and these cells don't, and the errors follow the defect's charge, by about 1 eV for each unit.", "definitions": "A level is the Fermi level at which two relaxed charges are equal in energy, whatever barrier lies between them. A vertical level keeps the atoms of its first charge, and has no attraction between electron and hole. Each method's edges are its own highest filled and lowest empty levels of the same cell with nothing added. They can be tail states, and they and the film's own traps can lie on the miscoordinated atoms that a fast quench leaves. U is the level at which a charge gains an electron less that at which it loses one. It is given only at sites where every carrier is on or beside the defect, and the spin on the Mn changes in both steps with no bond between anions made or broken, so its mean needn't be the difference of the mean levels. A carrier counts as spread if under about half of it lies in a sphere of 15 atoms' volume. So small a cell can't hold a shallow, hydrogen-like state. A state with no unpaired electron is spin-restricted. Each method has its own state of each charge, which is the lowest that it found, except that one with a spread carrier has to be 0.7 eV lower to count, and one with a carrier trapped elsewhere 0.5 eV. Charges that weren't tried can be lower, as the film itself can trap further carriers. A bond is any contact within 0.45 Å of the covalent radii's sum that no third atom bridges at over 80°. Formation energies have the Fermi level at the method's own valence edge, and exchange atoms with δ-Mn and hcp Hf. They leave out what the glass itself gained, where undoing the defect shows a gain. If the Mn held all the change, its formal valence would be the charge plus 4. An atom's spin or share is that in its Voronoi cell.", "charges_tried": ["+1", "0", "−1", "−2"], "site": "2 of 6", "place_angstrom": [4.82, 9.37, 6.46], "bonds_of_the_Hf_that_was_there_in_r2scan": "O at 2.00, O at 2.03, O at 2.04, O at 2.13, O at 2.21, O at 2.33, O at 2.58 Å", "the_host_cells_atoms_by_number_of_bonds_in_r2scan": {"Hf": {"6": 9, "7": 20, "8": 6, "9": 1}, "O": {"2": 1, "3": 37, "4": 32, "5": 2}}, "structure_before_relaxing_made_from_the_r2scan_host": {"lattice_angstrom": [[10.716, 0.198, -0.135], [0.195, 10.856, 0.181], [-0.131, 0.181, 10.721]], "positions_angstrom": {"Hf1": [1.67, 3.96, 5.41], "Hf2": [6.84, 9.04, 3.73], "Hf3": [1.4, 0.49, 5.13], "Hf4": [10.37, 1.7, 2.47], "Hf5": [6.75, 5.89, 2.44], "Hf6": [5.94, 1.47, 8.75], "Hf7": [9.3, 11.17, 10.78], "Hf8": [10.06, 5.91, 7.61], "Hf9": [9.34, 3.9, 4.69], "Hf10": [2.89, 4.46, 9.14], "Hf11": [5.9, 4.32, 7.35], "Hf12": [5.94, 4.17, 10.67], "Hf13": [2.96, 1.64, 7.52], "Hf14": [10.06, 9.2, 4.92], "Hf15": [5.26, 6.97, 9.06], "Hf16": [3.14, 9.58, 9.57], "Hf17": [7.66, 6.71, 5.67], "Hf18": [6.6, 9.41, 0.5], "Hf19": [2.44, 4.19, 1.81], "Hf20": [9.97, 4.2, 0.06], "Hf21": [1.61, 8.99, 2.24], "Hf22": [10.19, 6.52, 2.88], "Hf23": [7.77, 9.19, 8.01], "Hf24": [6.88, 1.93, 2.2], "Hf25": [0.23, 10.12, 8.13], "Hf26": [4.4, 6.13, 4.87], "Hf27": [4.11, 7.13, 1.28], "Hf28": [2.0, 7.46, 6.84], "Hf29": [1.72, 1.21, 0.14], "Hf30": [8.98, 7.84, 10.76], "Hf31": [9.47, 2.66, 7.6], "Hf32": [4.57, 2.64, 4.63], "Hf33": [1.31, 6.86, 10.36], "Hf34": [4.22, 10.75, 2.73], "Hf35": [7.54, 0.67, 5.51], "O36": [5.91, 6.32, 6.53], "O37": [1.08, 9.46, 6.24], "O38": [8.3, 10.36, 4.19], "O39": [10.89, 7.74, 1.1], "O40": [1.42, 5.94, 8.25], "O41": [3.9, 3.96, 0.49], "O42": [8.36, 4.91, 6.44], "O43": [4.77, 8.72, 10.52], "O44": [1.63, 2.27, 1.87], "O45": [2.92, 12.92, 5.52], "O46": [9.86, 4.17, 8.78], "O47": [5.77, 6.01, 0.48], "O48": [3.08, 4.05, 3.8], "O49": [10.38, 2.18, 0.23], "O50": [2.34, 2.45, 9.4], "O51": [8.77, 2.79, 3.06], "O52": [10.02, 6.48, 9.68], "O53": [5.26, 10.09, 4.49], "O54": [4.22, 5.5, 7.98], "O55": [8.57, 6.46, 1.55], "O56": [6.48, 1.84, 4.32], "O57": [3.57, 8.38, 7.98], "O58": [6.67, 10.97, 7.29], "O59": [7.33, 10.84, 9.79], "O60": [0.13, 5.08, 4.43], "O61": [7.0, 8.8, 5.87], "O62": [0.42, 2.4, 4.34], "O63": [8.83, 2.14, 5.75], "O64": [1.35, 4.74, 10.56], "O65": [10.68, 10.97, 4.02], "O66": [6.36, 8.0, 1.96], "O67": [7.37, 2.75, 7.96], "O68": [8.59, 9.35, 1.06], "O69": [3.64, 8.67, 2.54], "O70": [2.53, 3.62, 7.25], "O71": [4.54, 1.8, 2.78], "O72": [8.55, 0.98, 1.52], "O73": [10.65, 4.05, 6.44], "O74": [2.51, 5.83, 5.66], "O75": [3.22, 0.0, 0.67], "O76": [6.55, 5.36, 8.98], "O77": [4.63, 5.95, 2.85], "O78": [8.79, 7.82, 4.11], "O79": [1.26, 8.44, 8.75], "O80": [4.18, 0.38, 8.78], "O81": [0.54, 10.55, 1.32], "O82": [3.32, 10.74, 6.54], "O83": [2.19, -0.24, 3.37], "O84": [8.21, 5.38, 3.88], "O85": [5.37, 4.34, 5.25], "O86": [2.31, 6.24, 1.68], "O87": [6.34, 3.89, 2.11], "O88": [6.27, 7.04, 4.18], "O89": [4.9, 2.24, 6.76], "O90": [5.87, 8.63, 8.04], "O91": [10.81, 4.87, 1.8], "O92": [6.27, 1.91, 0.17], "O93": [0.72, 1.14, 7.0], "O94": [8.09, 4.01, 0.23], "O95": [6.27, 10.57, 2.16], "O96": [10.72, 7.36, 6.23], "O97": [2.37, 8.43, 0.4], "O98": [3.75, 7.97, 5.53], "O99": [9.25, 10.14, 6.7], "O100": [8.51, 7.34, 7.49], "O101": [0.61, 8.02, 3.7], "O102": [9.55, 9.42, 9.36], "O103": [4.92, 3.32, 8.99], "O104": [7.22, 8.08, 9.89], "O105": [3.35, 6.57, 10.04], "O106": [1.63, 10.9, 9.43], "O107": [9.58, 1.03, 8.72], "Mn108": [4.82, 9.37, 6.46]}}, "gap_in_hse06_ev": 5.43, "gap_in_r2scan_ev": 4.33, "levels": [{"charges": "+1/0", "above_valence_edge_in_hse06_ev": 1.42, "below_conduction_edge_in_hse06_ev": 4.02, "above_valence_edge_in_r2scan_ev": 0.42}, {"charges": "0/−1", "above_valence_edge_in_hse06_ev": 1.59, "below_conduction_edge_in_hse06_ev": 3.84, "above_valence_edge_in_r2scan_ev": 1.34}, {"charges": "−1/−2", "above_valence_edge_in_hse06_ev": 2.48, "below_conduction_edge_in_hse06_ev": 2.95, "above_valence_edge_in_r2scan_ev": 2.11}], "vertical_levels": [{"from_charge": "+1", "to_charge": "0", "above_valence_edge_in_hse06_ev": 4.15, "below_conduction_edge_in_hse06_ev": 1.28}, {"from_charge": "0", "to_charge": "−1", "above_valence_edge_in_hse06_ev": 3.1, "below_conduction_edge_in_hse06_ev": 2.34}, {"from_charge": "−1", "to_charge": "0", "above_valence_edge_in_hse06_ev": 0.03, "below_conduction_edge_in_hse06_ev": 5.4}, {"from_charge": "−1", "to_charge": "−2", "above_valence_edge_in_hse06_ev": 4.23, "below_conduction_edge_in_hse06_ev": 1.21}, {"from_charge": "−2", "to_charge": "−1", "above_valence_edge_in_hse06_ev": 0.87, "below_conduction_edge_in_hse06_ev": 4.56}], "u_by_charge_in_hse06_ev": {"−1": 0.9}, "states_in_hse06": [{"charge": "+1", "unpaired_electrons": 4, "carriers": "on or beside the defect", "lowest_of_the_charges_tried_at_fermi_levels": "below 1.42 eV", "formation_energy_in_r2scan_ev": 5.8, "correction_included_in_hse06_ev": -0.13, "bonds_of_the_added_Mn": "O at 1.87, O at 1.91, O at 1.96, O at 1.96, O at 2.12 Å", "new_bonds_between_anions": ["O57–O82 at 1.43 Å"], "atoms_with_most_spin": [{"atom": "Mn108", "spin": 3.74}], "other_minima": [{"uncorrected_energy_over_this_in_hse06_ev": 0.8, "unpaired_electrons": 2}], "unpaired_electrons_tried_in_either_method": [0, 2, 4], "starts": {"HSE06": 2, "r²SCAN": 19}, "largest_force_ev_per_angstrom": 0.023, "relaxed_positions_of_atoms_that_moved_over_0.15_angstrom": {"Hf16": [3.14, 9.78, 9.75], "Hf31": [9.31, 2.76, 7.65], "O45": [3.01, 12.77, 5.53], "O57": [2.92, 9.66, 7.65], "O58": [6.79, 11.01, 7.37], "O79": [1.4, 8.38, 8.74], "O80": [4.14, 0.53, 8.89], "O82": [3.51, 10.53, 6.69], "O90": [5.58, 8.64, 7.98], "O93": [1.01, 0.99, 7.06], "O98": [3.78, 7.92, 5.84], "O106": [1.39, 10.83, 9.71], "Mn108": [5.15, 9.26, 6.26]}}, {"charge": "0", "unpaired_electrons": 3, "carriers": "on or beside the defect", "lowest_of_the_charges_tried_at_fermi_levels": "above 1.42 eV and below 1.59 eV", "formation_energy_in_r2scan_ev": 6.22, "bonds_of_the_added_Mn": "O at 1.78, O at 1.80, O at 1.89, O at 1.90, O at 1.94 Å", "atoms_with_most_spin": [{"atom": "Mn108", "spin": 2.9}], "other_minima": [{"uncorrected_energy_over_this_in_hse06_ev": 2.84, "unpaired_electrons": 3}], "unpaired_electrons_tried_in_either_method": [1, 3], "starts": {"HSE06": 2, "r²SCAN": 14}, "largest_force_ev_per_angstrom": 0.033, "relaxed_positions_of_atoms_that_moved_over_0.15_angstrom": {"Hf14": [9.92, 9.15, 4.97], "Hf17": [7.8, 6.58, 5.67], "Hf23": [7.84, 9.08, 7.88], "Hf26": [4.49, 6.2, 4.97], "Hf29": [1.6, 1.3, 0.06], "Hf31": [9.27, 2.71, 7.62], "Hf34": [4.15, 10.82, 2.55], "Hf35": [7.37, 0.63, 5.53], "O36": [6.05, 6.22, 6.51], "O42": [8.45, 4.77, 6.46], "O53": [5.65, 9.99, 5.08], "O55": [8.63, 6.3, 1.44], "O57": [3.55, 8.57, 7.96], "O58": [6.91, 10.98, 7.53], "O59": [7.28, 10.99, 10.04], "O61": [7.82, 8.63, 5.82], "O67": [7.27, 2.82, 8.05], "O78": [8.84, 7.8, 3.81], "O82": [3.39, 10.69, 6.38], "O90": [5.89, 8.53, 7.65], "O92": [6.11, 1.95, 0.24], "O93": [0.91, 1.02, 7.02], "O94": [8.01, 3.87, 0.25], "O95": [6.19, 10.5, 2.29], "O100": [8.51, 7.1, 7.66], "O106": [1.53, 10.86, 9.54], "Mn108": [4.57, 9.35, 6.56]}}, {"charge": "−1", "unpaired_electrons": 4, "carriers": "on or beside the defect", "lowest_of_the_charges_tried_at_fermi_levels": "above 1.59 eV and below 2.48 eV", "formation_energy_in_r2scan_ev": 7.56, "correction_included_in_hse06_ev": 0.26, "bonds_of_the_added_Mn": "O at 1.86, O at 1.93, O at 1.96, O at 1.99, O at 2.12 Å", "atoms_with_most_spin": [{"atom": "Mn108", "spin": 3.77}], "unpaired_electrons_tried_in_either_method": [0, 2, 4], "starts": {"HSE06": 1, "r²SCAN": 14}, "largest_force_ev_per_angstrom": 0.041, "relaxed_positions_of_atoms_that_moved_over_0.15_angstrom": {"Hf14": [9.9, 9.21, 4.91], "Hf15": [5.27, 7.03, 8.76], "Hf16": [3.17, 9.57, 9.38], "Hf28": [1.85, 7.46, 6.72], "O53": [5.31, 9.95, 4.75], "O57": [3.6, 8.22, 7.82], "O58": [6.94, 11.09, 7.45], "O59": [7.34, 10.93, 9.98], "O61": [7.6, 8.76, 5.83], "O78": [8.77, 7.82, 3.87], "O82": [3.08, 10.66, 6.85], "O90": [5.85, 8.8, 7.78], "O93": [0.55, 1.15, 7.0], "O96": [10.55, 7.3, 6.15], "O98": [3.5, 7.97, 5.38], "O100": [8.48, 7.22, 7.62], "Mn108": [4.51, 9.16, 6.4]}}, {"charge": "−2", "unpaired_electrons": 5, "carriers": "on or beside the defect", "lowest_of_the_charges_tried_at_fermi_levels": "above 2.48 eV", "formation_energy_in_r2scan_ev": 9.67, "correction_included_in_hse06_ev": 0.68, "bonds_of_the_added_Mn": "O at 2.03, O at 2.04, O at 2.11, O at 2.11, O at 2.39 Å", "atoms_with_most_spin": [{"atom": "Mn108", "spin": 4.62}], "unpaired_electrons_tried_in_either_method": [1, 3, 5], "starts": {"HSE06": 1, "r²SCAN": 13}, "largest_force_ev_per_angstrom": 0.019, "relaxed_positions_of_atoms_that_moved_over_0.15_angstrom": {"Hf13": [3.15, 1.68, 7.56], "Hf15": [5.21, 7.06, 8.86], "Hf16": [3.16, 9.6, 9.42], "Hf26": [4.41, 6.25, 4.98], "O57": [3.51, 8.15, 8.07], "O58": [6.9, 11.07, 7.42], "O59": [7.33, 10.9, 9.95], "O61": [7.46, 8.79, 5.84], "O78": [8.83, 7.78, 3.95], "O80": [4.26, 0.44, 8.89], "O82": [3.03, 10.71, 6.95], "O90": [5.84, 8.74, 7.89], "O93": [0.47, 1.14, 6.99], "O98": [3.56, 7.97, 5.52], "Mn108": [4.63, 9.46, 6.41]}}]}